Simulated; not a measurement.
{"formula": "Hf2TlC", "space_group": "P6_3/mmc", "property": "surface energy and work function", "of": {"face": "(1 0 -1 1)", "terminations": ["Hf, with C at 1.18 Å beneath it as cut", "Tl, with Hf at 0.47 Å and C at 1.18 Å beneath it as cut"]}, "method": {"name": "r²SCAN on a slab", "program": "dft", "known_error": "In our r²SCAN tests, work functions were 0.2 eV too low on average and up to 0.7 (37 faces of 16 crystals), and five elements' mean surface energies within 21% of measurement; compounds' are untested."}, "notes": ["The surface stress is rough: in our test on one face of a metal, it went from 0.8 to 1.9 N/m with the mesh and the thickness.", "The cut isn't flat, but goes round some atoms.", "The cut breaks 23.9 Hf–Hf (3.09 to 3.33 Å), 10.0 Hf–Tl (3.14 Å), 8.0 Hf–C (2.27 Å) and 8.0 Tl–Tl (3.33 Å) bonds per nm², for the two new faces together.", "The slab's two sides differ, so its energy and stress are their means, and any pair of numbers is in the order of the terminations.", "The slab is bare and stoichiometric. A learned potential (PET-OMat) chose its cut and starting positions, from which r²SCAN relaxed it, with its middle held. A reconstruction may have been missed, and no other thickness was tried.", "The values leave out spin–orbit coupling."], "structure": {"cell": {"a": 3.334, "c": 14.75}, "sites": [["Hf", "4f", "1/3", "2/3", 0.5818], ["Tl", "2c", "1/3", "2/3", 0.25], ["C", "2a", 0, 0, 0]], "relaxed_in": "r²SCAN", "starting_structure": "a calculated one from the Materials Project", "slab": {"atoms": 32, "thickness_A": 11.3, "surface_cell": {"a": 3.33, "b": 15.12, "gamma": 83.7}}}, "values": {"mean_surface_energy_J_per_m2": 1.99, "work_function_eV": [3.5, 3.83], "mean_tensile_surface_stress_averaged_over_directions_N_per_m": 2.0, "outer_atoms_move_out_from_slab_middle_A": [{"Hf": -0.27}, {"Tl": 0.03}]}, "ground_state": {"method": "r²SCAN", "program": "dft", "energy_above_hull_meV_per_atom": 0, "magnetic_order": "none"}, "run_times": {"this_property": ["The learned potential PET-OMat, first guess at the structure, which DFT may not use (8 atoms): 7 s on 4 vCPUs (Intel Xeon).", "The learned potential PET-OMat, screening and relaxations of candidate slabs, 3 runs (at most 112 atoms): from 39 s (1 face) to 2.8 min (13 faces) on 16 vCPUs (Intel Xeon), summing to 4.1 min.", "r²SCAN relaxation in a fixed cell, 2 runs (cell with vacuum): 21 s (8 atoms, 121 k-points, 4 steps) and 3.0 min (32 atoms, 33 k-points, 7 steps) on 4 vCPUs (Intel Xeon 6975P-C).", "r²SCAN relaxation in a fixed cell (32 atoms, 33 k-points, cell with vacuum, 6 steps): 9 s on one H100 GPU.", "r²SCAN single point, 5 runs: from 25 s (8 atoms, 1,445 k-points) to 2.7 min (32 atoms, 68 k-points, cell with vacuum) on 4 vCPUs, summing to 7.1 min.", "r²SCAN single point (32 atoms, 68 k-points, cell with vacuum): 97 s on 16 vCPUs (AMD EPYC).", "Together these used 2.2 vCPU-hours and 9 s of an H100.", "These runs were for 3 cuts of its faces together."]}}